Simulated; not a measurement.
{"formula": "LaAcCuSe4", "space_group": "P2_1/m", "property": "Bader charges", "method": {"name": "r²SCAN+rVV10, with Bader's analysis of the density", "program": "our DFT code", "known_error": "In our tests on over 100 crystals, our DFT code's and VASP's mean charges of an element differed by 0.01 e in the median, and by about 0.3 e at most, in perchlorates, where our DFT code's match a calculation with all the electrons."}, "notes": ["Sites are numbered by element in the order of the structure's list, and are given only where an element's atoms differ by 0.05 e or more.", "A Bader charge is not an oxidation state: in a salt it's usually smaller, and in an alloy it also counts how the atoms share the space.", "Our own script averages the atoms' charges, and gives any maximum of the density on a bond between two like atoms of a non-metal or metalloid to those atoms.", "Electrons between the atoms, as in an electride, count as an atom's unless the density has a maximum there.", "The values leave out spin–orbit coupling."], "structure": {"cell": {"a": 7.17, "b": 6.043, "c": 8.656, "beta": 107.35}, "sites": [["La", "2e", 0.2377, 0.25, 0.438], ["Cu", "2e", 0.7501, 0.25, 0.3142], ["Ac", "2e", 0.232, 0.25, 0.931], ["Se", "2e", 0.9179, 0.25, 0.5971], ["Se", "2e", 0.9254, 0.25, 0.1169], ["Se", "4f", 0.4871, 0.5098, 0.2507]], "relaxed_in": "r²SCAN+rVV10", "starting_structure": "a calculated one from the Alexandria database"}, "values": {"mean_charges_e": {"La": 1.83, "Cu": 0.34, "Ac": 2.01, "Se": -1.05}, "charges_of_unlike_sites_e": {"Se1": -1.14, "Se2": -1.19, "Se3": -0.92}, "mean_basin_volumes_Å3": {"La": 21.4, "Cu": 13.6, "Ac": 24.5, "Se": 29.9}}, "ground_state": {"method": "r²SCAN+rVV10", "program": "our DFT code", "energy_above_hull_meV_per_atom": 0, "magnetic_order": "none"}, "run_times": {"this_property": ["Our DFT code, r²SCAN+rVV10 single point with Bader charges (14 atoms, 240 k-points): 51 s on 16 vCPUs (Intel Xeon)."]}}